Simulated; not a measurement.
{"material": "GaP₀.₁₈₇₅Sb₀.₈₁₂₅/CdS₀.₄₃₇₅Se₀.₅₆₂₅ on CdS₀.₄₃₇₅Se₀.₅₆₂₅(110)", "family": "junctions between semiconductors of different families", "design": {"substrate": "CdS0.4375Se0.5625", "face": "110", "first": "GaP0.1875Sb0.8125", "second": "CdS0.4375Se0.5625"}, "junction": "GaP₀.₁₈₇₅Sb₀.₈₁₂₅/CdS₀.₄₃₇₅Se₀.₅₆₂₅ on CdS₀.₄₃₇₅Se₀.₅₆₂₅(110)", "substrate": "CdS0.4375Se0.5625", "face": "110", "method": "VASP. Each layer is strained to the substrate's lattice and relaxed in r²SCAN+rVV10. Its band edges are HSE06's, plus the shift that spin–orbit coupling gives the valence edge in r²SCAN. A superlattice of the two, relaxed in r²SCAN, lines them up. An alloy's conduction edge is the centre of its lowest unfolded valley. Its valence edge comes from the centre of its cell's three top levels, split again by the standard three-band formula, with its parents' calculated splitting under this strain and the cell's own strength of spin–orbit coupling.", "check_against_measurements": {"summary": "Against 14 measured junctions between families, the barrier for holes missed by 0.38 eV on average and by up to 0.75. Ten have germanium or its tin alloy as one side, six of them from one laboratory, and all ten steps came out too large in size. Only two join a III–V to a II–VI, and both came out about 0.2 eV too small. The other two, with silicon and copper chloride, came out 0.6 eV too small, and silicon-rich layers were left out of these rules after that was seen. Ten were measured on (001), where the offset depends on the interface's make-up, and all were calculated on (110). Barriers for electrons missed by 0.34 on average, their changes were no better than predicting none, and the gaps weren't scored.", "properties": {"barrier for holes": {"bar": "missed, with values 0.38 eV off on average against a bar of 0.34, though its error in a change is 0.17 where predicting no change has 0.49", "least_change_taken_as_resolved": "0.65 eV"}}, "failed": {"barrier for electrons": "an error in a change of 0.34 eV, against a bar of 0.17 and 0.33 for predicting no change"}}, "limits": "The atoms are at rest and the interfaces abrupt. Each layer is taken as coherent and uniform, whether or not it could be grown so. This method's gaps are mostly too small, by up to about 0.3 eV in cubic III–V compounds, 0.5 in cubic II–VI ones and 0.9 in ZnO, so it can close a narrow gap that is really open. Real interfaces between families mix and dope each other, which is left out. Against the centre of the top levels in cells of 256 atoms, in r²SCAN without spin–orbit coupling, an alloy's valence edge was mostly within 0.04 eV, but up to 0.12 too low in alloys of very unlike anions, whose highest, partly localised level lay up to 0.18 above it. The small cell also mixes the valleys, so the conduction edge can lie 0.3 eV above the cell's lowest level, and is then uncertain by about 0.1.", "definition": "A barrier is the step in energy that a carrier meets in passing from the first layer into the second, as the mean of the superlattice's two interfaces. For electrons it is the second layer's conduction edge less the first's, and for holes the first layer's valence edge less the second's.", "barriers_eV": {"HSE06": {"electrons": -0.59, "holes": 1.476}, "HSE06 with spin–orbit coupling": {"electrons": -0.59, "holes": 1.571}}, "alignment_as_calculated": "of type II, with electrons in the second layer and holes in the first, whose edges lie 0.07 eV apart (within the method's error of touching), though its smaller barrier is near enough to zero for the method's error to change the type", "first_layer": {"material": "GaP0.1875Sb0.8125", "cell": "one special quasirandom structure of 32 atoms", "unstrained_a_by_Vegards_law_A": 5.983, "mean_strain_in_plane_percent": 0.37, "strain_along_growth_axis_percent": -0.21, "mean_tensile_stress_in_plane_GPa": 0.6, "mean_bond_lengths_A": {"Ga–P": 2.424, "Ga–Sb": 2.639}, "band_gap_eV": {"HSE06": 0.836, "HSE06 with spin–orbit coupling": 0.658}, "HSE06_valleys_above_conduction_edge_eV": {"Γ": [0.0], "L": [0.21, 0.21, 0.26, 0.26], "Δ": [0.56, 0.54, 0.52], "X": [0.64, 0.58, 0.58]}, "splitting_of_top_two_valence_bands_from_its_parents_under_this_strain_eV": 0.027, "small_cells_own_highest_level_above_the_valence_edge_eV": 0.03, "structure_before_relaxing": {"cell_A": [[8.492, 0.0, 0.0], [0.0, 12.01, 0.0], [0.0, 0.0, 8.443]], "symbols": ["Ga", "P", "Ga", "P", "Ga", "Sb", "Ga", "Sb", "Ga", "P", "Ga", "Sb", "Ga", "Sb", "Ga", "Sb", "Ga", "Sb", "Ga", "Sb", "Ga", "Sb", "Ga", "Sb", "Ga", "Sb", "Ga", "Sb", "Ga", "Sb", "Ga", "Sb"], "positions_A": [[0.0, 0.0, 1.055], [0.0, 1.501, 3.166], [2.123, 3.002, 3.166], [2.123, 4.504, 1.055], [0.0, 0.0, 5.277], [0.0, 1.501, 7.387], [2.123, 3.002, 7.387], [2.123, 4.504, 5.277], [0.0, 6.005, 1.055], [0.0, 7.506, 3.166], [2.123, 9.008, 3.166], [2.123, 10.509, 1.055], [0.0, 6.005, 5.277], [0.0, 7.506, 7.387], [2.123, 9.008, 7.387], [2.123, 10.509, 5.277], [4.246, 0.0, 1.055], [4.246, 1.501, 3.166], [6.369, 3.002, 3.166], [6.369, 4.504, 1.055], [4.246, 0.0, 5.277], [4.246, 1.501, 7.387], [6.369, 3.002, 7.387], [6.369, 4.504, 5.277], [4.246, 6.005, 1.055], [4.246, 7.506, 3.166], [6.369, 9.008, 3.166], [6.369, 10.509, 1.055], [4.246, 6.005, 5.277], [4.246, 7.506, 7.387], [6.369, 9.008, 7.387], [6.369, 10.509, 5.277]]}, "structure_after_relaxing": {"cell_A": [[8.492, 0.0, 0.0], [0.0, 12.01, 0.0], [0.0, 0.0, 8.444]], "symbols": ["Ga", "P", "Ga", "P", "Ga", "Sb", "Ga", "Sb", "Ga", "P", "Ga", "Sb", "Ga", "Sb", "Ga", "Sb", "Ga", "Sb", "Ga", "Sb", "Ga", "Sb", "Ga", "Sb", "Ga", "Sb", "Ga", "Sb", "Ga", "Sb", "Ga", "Sb"], "positions_A": [[0.006, 0.124, 1.201], [0.032, 1.552, 3.134], [1.99, 3.01, 3.043], [2.057, 4.506, 1.12], [0.028, 0.158, 5.12], [0.021, 1.537, 7.409], [2.081, 3.156, 7.552], [2.077, 4.502, 5.249], [0.124, 5.996, 1.187], [0.031, 7.459, 3.134], [1.976, 8.877, 3.163], [2.073, 10.509, 1.107], [0.015, 6.119, 5.126], [0.025, 7.466, 7.403], [2.093, 9.046, 7.384], [2.072, 10.513, 5.218], [4.251, -0.045, 1.089], [4.231, 1.549, 3.142], [6.522, 2.884, 3.152], [6.397, 4.511, 1.102], [4.226, -0.003, 5.247], [4.214, 1.54, 7.417], [6.39, 3.037, 7.392], [6.427, 4.505, 5.222], [4.081, 5.847, 1.098], [4.226, 7.476, 3.145], [6.526, 8.847, 3.136], [6.429, 10.51, 1.105], [4.246, 5.962, 5.256], [4.22, 7.47, 7.42], [6.4, 9.008, 7.406], [6.424, 10.512, 5.22]]}}, "second_layer": {"material": "CdS0.4375Se0.5625", "cell": "one special quasirandom structure of 32 atoms", "unstrained_a_by_Vegards_law_A": 6.005, "mean_strain_in_plane_percent": 0.0, "strain_along_growth_axis_percent": -0.04, "mean_tensile_stress_in_plane_GPa": 0.0, "mean_bond_lengths_A": {"Cd–S": 2.549, "Cd–Se": 2.642}, "band_gap_eV": {"HSE06": 1.722, "HSE06 with spin–orbit coupling": 1.639}, "HSE06_valleys_above_conduction_edge_eV": {"Γ": [0.0], "L": [1.89, 1.89, 1.89, 1.89], "X": [2.41, 2.41, 2.39], "Δ": [2.51, 2.51, 2.48]}, "splitting_of_top_two_valence_bands_from_its_parents_under_this_strain_eV": 0.0, "small_cells_own_highest_level_above_the_valence_edge_eV": 0.018, "structure_before_relaxing": {"cell_A": [[8.492, 0.0, 0.0], [0.0, 12.01, 0.0], [0.0, 0.0, 8.492]], "symbols": ["Cd", "S", "Cd", "S", "Cd", "Se", "Cd", "Se", "Cd", "S", "Cd", "S", "Cd", "Se", "Cd", "S", "Cd", "Se", "Cd", "Se", "Cd", "Se", "Cd", "Se", "Cd", "S", "Cd", "S", "Cd", "Se", "Cd", "Se"], "positions_A": [[0.0, 0.0, 1.062], [0.0, 1.501, 3.185], [2.123, 3.002, 3.185], [2.123, 4.504, 1.062], [0.0, 0.0, 5.308], [0.0, 1.501, 7.431], [2.123, 3.002, 7.431], [2.123, 4.504, 5.308], [0.0, 6.005, 1.062], [0.0, 7.506, 3.185], [2.123, 9.008, 3.185], [2.123, 10.509, 1.062], [0.0, 6.005, 5.308], [0.0, 7.506, 7.431], [2.123, 9.008, 7.431], [2.123, 10.509, 5.308], [4.246, 0.0, 1.062], [4.246, 1.501, 3.185], [6.369, 3.002, 3.185], [6.369, 4.504, 1.062], [4.246, 0.0, 5.308], [4.246, 1.501, 7.431], [6.369, 3.002, 7.431], [6.369, 4.504, 5.308], [4.246, 6.005, 1.062], [4.246, 7.506, 3.185], [6.369, 9.008, 3.185], [6.369, 10.509, 1.062], [4.246, 6.005, 5.308], [4.246, 7.506, 7.431], [6.369, 9.008, 7.431], [6.369, 10.509, 5.308]]}, "structure_after_relaxing": {"cell_A": [[8.492, 0.0, 0.0], [0.0, 12.01, 0.0], [0.0, 0.0, 8.489]], "symbols": ["Cd", "S", "Cd", "S", "Cd", "Se", "Cd", "Se", "Cd", "S", "Cd", "S", "Cd", "Se", "Cd", "S", "Cd", "Se", "Cd", "Se", "Cd", "Se", "Cd", "Se", "Cd", "S", "Cd", "S", "Cd", "Se", "Cd", "Se"], "positions_A": [[0.003, -0.074, 1.124], [0.024, 1.459, 3.16], [2.063, 2.986, 3.12], [2.115, 4.524, 1.094], [0.065, -0.005, 5.241], [0.023, 1.457, 7.449], [2.119, 3.069, 7.495], [2.115, 4.517, 5.277], [0.064, 6.025, 1.124], [0.021, 7.554, 3.159], [2.123, 9.009, 3.179], [2.11, 10.489, 1.096], [0.003, 6.095, 5.241], [0.022, 7.538, 7.449], [2.117, 9.132, 7.429], [2.108, 10.483, 5.269], [4.245, -0.129, 1.071], [4.225, 1.471, 3.161], [6.432, 2.916, 3.18], [6.376, 4.529, 1.092], [4.181, -0.059, 5.298], [4.223, 1.464, 7.451], [6.373, 2.999, 7.43], [6.377, 4.523, 5.274], [4.181, 6.012, 1.129], [4.224, 7.551, 3.159], [6.368, 8.94, 3.121], [6.384, 10.494, 1.1], [4.243, 6.081, 5.236], [4.223, 7.537, 7.449], [6.374, 9.063, 7.494], [6.383, 10.49, 5.27]]}}, "superlattice_before_relaxing": {"cell_A": [[8.492, 0.0, 0.0], [0.0, 12.01, 0.0], [0.0, 0.0, 33.865]], "symbols": ["Ga", "P", "Ga", "P", "Ga", "Sb", "Ga", "Sb", "Ga", "P", "Ga", "Sb", "Ga", "Sb", "Ga", "Sb", "Ga", "Sb", "Ga", "Sb", "Ga", "Sb", "Ga", "Sb", "Ga", "Sb", "Ga", "Sb", "Ga", "Sb", "Ga", "Sb", "Ga", "P", "Ga", "P", "Ga", "Sb", "Ga", "Sb", "Ga", "P", "Ga", "Sb", "Ga", "Sb", "Ga", "Sb", "Ga", "Sb", "Ga", "Sb", "Ga", "Sb", "Ga", "Sb", "Ga", "Sb", "Ga", "Sb", "Ga", "Sb", "Ga", "Sb", "Cd", "S", "Cd", "S", "Cd", "Se", "Cd", "Se", "Cd", "S", "Cd", "S", "Cd", "Se", "Cd", "S", "Cd", "Se", "Cd", "Se", "Cd", "Se", "Cd", "Se", "Cd", "S", "Cd", "S", "Cd", "Se", "Cd", "Se", "Cd", "S", "Cd", "S", "Cd", "Se", "Cd", "Se", "Cd", "S", "Cd", "S", "Cd", "Se", "Cd", "S", "Cd", "Se", "Cd", "Se", "Cd", "Se", "Cd", "Se", "Cd", "S", "Cd", "S", "Cd", "Se", "Cd", "Se"], "positions_A": [[0.006, 0.124, 1.201], [0.032, 1.552, 3.134], [1.99, 3.01, 3.043], [2.057, 4.506, 1.12], [0.028, 0.158, 5.12], [0.021, 1.537, 7.409], [2.081, 3.156, 7.552], [2.077, 4.502, 5.249], [0.124, 5.996, 1.187], [0.031, 7.459, 3.134], [1.976, 8.877, 3.163], [2.073, 10.509, 1.107], [0.015, 6.119, 5.126], [0.025, 7.466, 7.403], [2.093, 9.046, 7.384], [2.072, 10.513, 5.218], [4.251, 11.965, 1.089], [4.231, 1.549, 3.142], [6.522, 2.884, 3.152], [6.397, 4.511, 1.102], [4.226, 12.007, 5.247], [4.214, 1.54, 7.417], [6.39, 3.037, 7.392], [6.427, 4.505, 5.222], [4.081, 5.847, 1.098], [4.226, 7.476, 3.145], [6.526, 8.847, 3.136], [6.429, 10.51, 1.105], [4.246, 5.962, 5.256], [4.22, 7.47, 7.42], [6.4, 9.008, 7.406], [6.424, 10.512, 5.22], [0.006, 0.124, 9.645], [0.032, 1.552, 11.578], [1.99, 3.01, 11.486], [2.057, 4.506, 9.564], [0.028, 0.158, 13.564], [0.021, 1.537, 15.852], [2.081, 3.156, 15.996], [2.077, 4.502, 13.693], [0.124, 5.996, 9.63], [0.031, 7.459, 11.578], [1.976, 8.877, 11.607], [2.073, 10.509, 9.551], [0.015, 6.119, 13.57], [0.025, 7.466, 15.846], [2.093, 9.046, 15.828], [2.072, 10.513, 13.662], [4.251, 11.965, 9.533], [4.231, 1.549, 11.585], [6.522, 2.884, 11.596], [6.397, 4.511, 9.546], [4.226, 12.007, 13.69], [4.214, 1.54, 15.861], [6.39, 3.037, 15.835], [6.427, 4.505, 13.666], [4.081, 5.847, 9.541], [4.226, 7.476, 11.589], [6.526, 8.847, 11.58], [6.429, 10.51, 9.549], [4.246, 5.962, 13.699], [4.22, 7.47, 15.863], [6.4, 9.008, 15.85], [6.424, 10.512, 13.664], [0.003, 11.936, 18.011], [0.024, 1.459, 20.047], [2.063, 2.986, 20.007], [2.115, 4.524, 17.981], [0.065, 12.005, 22.129], [0.023, 1.457, 24.336], [2.119, 3.069, 24.382], [2.115, 4.517, 22.165], [0.064, 6.025, 18.011], [0.021, 7.554, 20.047], [2.123, 9.009, 20.066], [2.11, 10.489, 17.984], [0.003, 6.095, 22.128], [0.022, 7.538, 24.336], [2.117, 9.132, 24.316], [2.108, 10.483, 22.156], [4.245, 11.881, 17.958], [4.225, 1.471, 20.048], [6.432, 2.916, 20.068], [6.376, 4.529, 17.979], [4.181, 11.951, 22.186], [4.223, 1.464, 24.339], [6.373, 2.999, 24.317], [6.377, 4.523, 22.162], [4.181, 6.012, 18.016], [4.224, 7.551, 20.047], [6.368, 8.94, 20.008], [6.384, 10.494, 17.988], [4.243, 6.081, 22.123], [4.223, 7.537, 24.336], [6.374, 9.063, 24.381], [6.383, 10.49, 22.158], [0.003, 11.936, 26.5], [0.024, 1.459, 28.536], [2.063, 2.986, 28.496], [2.115, 4.524, 26.47], [0.065, 12.005, 30.617], [0.023, 1.457, 32.825], [2.119, 3.069, 32.871], [2.115, 4.517, 30.653], [0.064, 6.025, 26.5], [0.021, 7.554, 28.535], [2.123, 9.009, 28.555], [2.11, 10.489, 26.472], [0.003, 6.095, 30.617], [0.022, 7.538, 32.825], [2.117, 9.132, 32.805], [2.108, 10.483, 30.645], [4.245, 11.881, 26.447], [4.225, 1.471, 28.537], [6.432, 2.916, 28.557], [6.376, 4.529, 26.468], [4.181, 11.951, 30.674], [4.223, 1.464, 32.827], [6.373, 2.999, 32.806], [6.377, 4.523, 30.651], [4.181, 6.012, 26.505], [4.224, 7.551, 28.535], [6.368, 8.94, 28.497], [6.384, 10.494, 26.477], [4.243, 6.081, 30.612], [4.223, 7.537, 32.825], [6.374, 9.063, 32.87], [6.383, 10.49, 30.647]]}, "superlattice_after_relaxing": {"cell_A": [[8.492, 0.0, 0.0], [0.0, 12.01, 0.0], [0.0, 0.0, 33.865]], "symbols": ["Ga", "P", "Ga", "P", "Ga", "Sb", "Ga", "Sb", "Ga", "P", "Ga", "Sb", "Ga", "Sb", "Ga", "Sb", "Ga", "Sb", "Ga", "Sb", "Ga", "Sb", "Ga", "Sb", "Ga", "Sb", "Ga", "Sb", "Ga", "Sb", "Ga", "Sb", "Ga", "P", "Ga", "P", "Ga", "Sb", "Ga", "Sb", "Ga", "P", "Ga", "Sb", "Ga", "Sb", "Ga", "Sb", "Ga", "Sb", "Ga", "Sb", "Ga", "Sb", "Ga", "Sb", "Ga", "Sb", "Ga", "Sb", "Ga", "Sb", "Ga", "Sb", "Cd", "S", "Cd", "S", "Cd", "Se", "Cd", "Se", "Cd", "S", "Cd", "S", "Cd", "Se", "Cd", "S", "Cd", "Se", "Cd", "Se", "Cd", "Se", "Cd", "Se", "Cd", "S", "Cd", "S", "Cd", "Se", "Cd", "Se", "Cd", "S", "Cd", "S", "Cd", "Se", "Cd", "Se", "Cd", "S", "Cd", "S", "Cd", "Se", "Cd", "S", "Cd", "Se", "Cd", "Se", "Cd", "Se", "Cd", "Se", "Cd", "S", "Cd", "S", "Cd", "Se", "Cd", "Se"], "positions_A": [[0.007, 0.275, 1.226], [0.028, 1.753, 3.122], [1.988, 3.21, 3.099], [2.046, 4.703, 1.219], [0.028, 0.349, 5.103], [0.024, 1.734, 7.388], [2.085, 3.35, 7.566], [2.079, 4.708, 5.283], [0.106, 6.133, 1.262], [0.023, 7.675, 3.134], [1.972, 9.094, 3.161], [2.055, 10.665, 1.07], [0.009, 6.315, 5.117], [0.023, 7.671, 7.391], [2.093, 9.249, 7.412], [2.072, 10.706, 5.235], [4.243, 12.083, 1.109], [4.231, 1.749, 3.104], [6.52, 3.094, 3.173], [6.402, 4.651, 1.09], [4.225, 12.2, 5.21], [4.212, 1.732, 7.386], [6.388, 3.229, 7.418], [6.42, 4.703, 5.249], [4.091, 5.969, 1.149], [4.233, 7.705, 3.108], [6.532, 9.083, 3.151], [6.44, 10.672, 1.073], [4.246, 6.174, 5.219], [4.219, 7.673, 7.398], [6.398, 9.21, 7.432], [6.423, 10.713, 5.248], [0.006, 0.321, 9.621], [0.033, 1.765, 11.538], [1.993, 3.222, 11.483], [2.06, 4.707, 9.561], [0.024, 0.366, 13.491], [0.003, 1.615, 15.807], [2.108, 3.152, 15.854], [2.07, 4.705, 13.695], [0.126, 6.192, 9.608], [0.036, 7.653, 11.552], [1.981, 9.072, 11.664], [2.075, 10.706, 9.59], [0.013, 6.344, 13.545], [0.005, 7.667, 15.807], [2.103, 9.202, 15.902], [2.066, 10.717, 13.73], [4.251, 12.164, 9.503], [4.23, 1.754, 11.549], [6.519, 3.094, 11.634], [6.395, 4.712, 9.57], [4.237, 12.183, 13.621], [4.253, 1.633, 15.809], [6.394, 3.151, 15.85], [6.435, 4.709, 13.728], [4.08, 6.05, 9.517], [4.226, 7.661, 11.578], [6.527, 9.029, 11.613], [6.427, 10.706, 9.579], [4.248, 6.164, 13.7], [4.247, 7.688, 15.841], [6.396, 9.208, 15.873], [6.437, 10.717, 13.679], [0.003, 11.824, 17.905], [0.03, 1.241, 20.046], [2.065, 2.769, 19.952], [2.124, 4.339, 17.899], [0.065, 11.809, 22.144], [0.024, 1.257, 24.35], [2.117, 2.879, 24.362], [2.113, 4.3, 22.121], [0.065, 5.902, 17.925], [0.027, 7.342, 20.052], [2.125, 8.798, 20.053], [2.122, 10.326, 17.962], [0.006, 5.891, 22.143], [0.023, 7.324, 24.355], [2.115, 8.926, 24.293], [2.106, 10.279, 22.137], [4.253, 11.802, 17.864], [4.219, 1.25, 20.074], [6.43, 2.676, 20.051], [6.367, 4.365, 17.988], [4.183, 11.745, 22.219], [4.223, 1.269, 24.359], [6.375, 2.802, 24.284], [6.381, 4.315, 22.123], [4.179, 5.924, 17.965], [4.223, 7.348, 20.095], [6.371, 8.72, 19.969], [6.379, 10.321, 17.936], [4.241, 5.866, 22.159], [4.224, 7.33, 24.358], [6.377, 8.862, 24.349], [6.387, 10.282, 22.119], [0.003, 11.745, 26.525], [0.023, 1.234, 28.594], [2.061, 2.766, 28.507], [2.112, 4.309, 26.476], [0.059, 11.806, 30.718], [0.052, 1.414, 32.88], [2.096, 3.145, 33.063], [2.12, 4.303, 30.662], [0.064, 5.826, 26.535], [0.019, 7.35, 28.582], [2.119, 8.813, 28.51], [2.109, 10.296, 26.44], [0.011, 5.868, 30.662], [0.053, 7.3, 32.924], [2.109, 8.978, 32.762], [2.109, 10.294, 30.589], [4.247, 11.688, 26.474], [4.227, 1.254, 28.584], [6.435, 2.694, 28.508], [6.378, 4.325, 26.439], [4.178, 11.767, 30.761], [4.173, 1.394, 32.874], [6.364, 2.933, 32.809], [6.369, 4.335, 30.57], [4.18, 5.804, 26.527], [4.225, 7.36, 28.55], [6.371, 8.752, 28.474], [6.386, 10.295, 26.449], [4.232, 5.875, 30.617], [4.189, 7.285, 32.883], [6.378, 8.849, 32.872], [6.374, 10.283, 30.64]]}, "run_times": ["r²SCAN+rVV10 relaxation of a strained layer in VASP, 2 runs (32 atoms): 1,441 to 2,100 s each on 16 vCPUs (AMD EPYC, Intel Xeon).", "r²SCAN and HSE06 levels of a strained layer in VASP, 2 runs (32 atoms): 2,127 to 2,333 s each on 16 vCPUs (Intel Xeon).", "r²SCAN levels of a strained layer, without and with spin–orbit coupling, in VASP, 2 runs (32 atoms): 597 to 692 s each on 16 vCPUs (AMD EPYC).", "r²SCAN relaxation of the superlattice in VASP (128 atoms): 4,098 s on 60 vCPUs (AMD EPYC)."]}